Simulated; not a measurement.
{"formula": "K2MgF4", "space_group": "I4/mmm", "property": "orbital make-up of the electronic states", "method": {"name": "r²SCAN, with Löwdin's projections of the states", "program": "our DFT code", "known_error": "In our tests on 61 crystals, our DFT code and VASP agreed within 0.05 eV on a centre and 1 point on a share nine times in ten, but another choice of orbitals often changes a share by 10 to 60% of itself, and typically moves a centre by 0.1 eV, or by 0.3 for an early metal's d and 0.7 for a metal's p."}, "notes": ["Our DFT code projects the states on free atoms' orbitals, made orthogonal by Löwdin's method, and our own script averages over energy, so counts and shares are approximate.", "A shell's centre is the mean energy of the middle 80% of its filled states, over all its element's atoms, and its marks are the means around their 10% and 90% points. Its count includes its share of the bonds, so a formally empty shell has one too.", "What a shell has below the lowest energy that is counted, as in the 2s bands of N, O and F, is left out, so its count can be short.", "Energies are from the valence-band top, and states are counted down to −12 eV, or −17 for K 3p. A shell may have gaps between its marks, so its centre is a mean and needn't be a level. Weight in a distant band can pull a mark far out, and the centre too.", "The shares of the highest filled and the lowest empty state are means over any states that are degenerate with them. Those within 0.3 eV can differ, since a flatter band nearby can outweigh that state.", "The remaining notes are on the crystal's structure and ground state.", "The gap of a halide in r²SCAN is typically 25 to 35% too narrow, by our tests."], "caution": "Some of these results are doubtful; see the notes after them.", "structure": {"cell": {"a": 3.959, "c": 13.126}, "sites": [["K", "4e", 0, 0, 0.3524], ["Mg", "2a", 0, 0, 0], ["F", "4c", 0, 0.5, 0], ["F", "4e", 0, 0, 0.1522]], "relaxed_in": "r²SCAN", "starting_structure": "a calculated one from the Materials Project"}, "values": {"filled_shells": {"K 3p": {"electrons_per_atom": 6.0, "centre_eV": -9.52, "lower_mark_eV": -9.6, "upper_mark_eV": -9.4}, "F 2p": {"electrons_per_atom": 5.8, "centre_eV": -0.96, "lower_mark_eV": -2.3, "upper_mark_eV": -0.2}}, "shares_within_0.3_eV_of_the_valence_band_top_percent": {"F 2p": 99, "the rest": 1}, "shares_within_0.3_eV_of_the_conduction_band_bottom_percent": {"F 2p": 1, "the rest": 99}, "shares_of_the_highest_filled_state_percent": {"F 2p": 99, "the rest": 1}, "shares_of_the_lowest_empty_state_percent": {"the rest": 100}}, "ground_state": {"method": "r²SCAN", "program": "our DFT code", "energy_above_hull_meV_per_atom": 0, "magnetic_order": "none"}, "notes_on_the_results": {"notes": ["The highest energy at which K 3p holds most of the states is −9.38 eV, and the next band begins 5.85 eV above that.", "The rest of the states lies in shells that aren't named, such as most elements' outer s, or in no orbital, as between the atoms. At the conduction-band bottom it is so large that the named shells are a poor description. Most metals' empty p shells aren't projected on, so their neighbours' counts and shares take in part of that weight."]}, "run_times": {"this_property": ["Our DFT code, r²SCAN single point with density of states (7 atoms, 7×7×7 k-mesh, 15×15×15 k-mesh for the density of states): 7 s on 16 vCPUs (AMD EPYC)."]}}